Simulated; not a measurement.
{"film": "amorphous In–Ga–Zn oxide (In:Ga:Zn = 1:1:2)", "defect": "two H in an oxygen vacancy", "series": "Pairs of H in oxygen vacancies in amorphous In–Ga–Zn oxide (In:Ga:Zn = 1:1:2), from site to site", "method": "Plane-wave PAW DFT in our DFT code, at the one k-point (¼, ¼, ¼) and at the film's own fixed lattice. r²SCAN found the structures, with the middle of a smooth cutoff at 330 eV in the searches and then at 540 eV. HSE06, DD-PBE0 and HISS are single points at those structures, at 510 eV. DD-PBE0 has 1/ε∞ = 0.28 of exact exchange, by the film's calculated ε∞, and HISS is a double range-separated hybrid. An even number of electrons was relaxed without spin, and then tested for a lower magnetic state in r²SCAN, but in the hybrids only at saddles with a narrow gap. \"HSE06, relaxed\" is no single point, but has each structure converged again in HSE06. At each charge DFT relaxed starting structures about the site, and for a full shell that stayed there a learned potential proposed more. The lowest form at the site was taken, which needn't be the lowest in the cell. Where hops were searched, it then settled, step by step, into any lower minimum that it reaches with its electrons kept, either over less than 0.2 eV or, if that minimum is no hop away, by a way no higher than its lowest hop. Values are for the settled form unless they say otherwise. At charge 0 only forms with both H on metals were searched, and others may lie lower. At +2, which was searched less widely, the pair is H₂, or one H on metal with a hydroxyl near it. A formation energy has the Fermi level at the conduction edge, counts O from ½O₂ and H from ½H₂ at rest, and has Kumagai and Oba's correction for a charge's images. A level (q/q′) is the Fermi level at which those charges tie. Levels are counted from the same method's conduction edge in the perfect cell, with its atoms at rest, so a negative one is in the gap and a positive one in the band. That edge is at Γ, from a 2×2×2 mesh. Electrons that spread over more than a quarter of the atoms are the band's, and give no value. Atoms' shares and charges, lengths and harmonic wavenumbers are r²SCAN's. A free energy adds the ideal gas and three modes for each atom that comes or goes, and no other change in the film's vibrations or edges. To see whether the glass itself had relaxed, each full shell's form was undone, with any missing O put back in the best of up to 25 holes. A form one hop away wasn't, and may include such a gain. It's the end of one of the lowest few hops, and others may end lower. In, Ga and Zn count as bonded to O within 2.65, 2.35 and 2.5 Å, and to H within 2.45, 2.2 and 2.25. A bond to O is broken or made if it passes that by 0.15 Å on both sides. Coordinates are in Å from the O, the vacant site, the H or the middle of two H.", "film's_making": "The film is modelled by 8 cubic, periodic and stoichiometric cells of 162 atoms, with no surface and no hydrogen of their own. A learned potential cooled each from a melt, at 30 K/ps from 1,900 to 700 K, at no pressure. Most compositions were cooled more slowly, but those like this one then tend to crystallise. r²SCAN relaxed the cells to zero pressure, though a cube keeps a shear stress of about 1 GPa, and aged them: it put a vacancy (neutral, and +2) or a proton at each O, or a hydride beside each metal atom, relaxed, undid that and relaxed again, and kept any form that was over 0.04 eV lower with no O–O or metal–metal bond. A wider search can still find lower ones. A sputtered or ALD film isn't made so, and its structure may differ.", "known_errors": "At 34 sites r²SCAN's search was repeated with twice the effort and another seed. Of their 60 forms, 49 kept their energy within 0.05 eV. Seven came out lower, by up to 0.4 eV (about 30% of r²SCAN's gap), and four higher, by up to 0.75. Forms in five compositions were relaxed again in cells eight times as large, in r²SCAN at the lower cutoff and with no new search. Some bare vacancies then gave their electrons to the band, and fell by 0.4 to 1.5 eV (30% of r²SCAN's gap or more), so the small cell can hold forms that a film wouldn't. They were all three neutral ones whose filled level lay within 0.3 eV of the conduction edge, three of 13 from there to 0.7, and seven of nine at +1 within 0.6, but none of 13 deeper forms. With electrons kept at the defect, 39 levels moved by 0.05 eV (root mean square; 4% of that gap), and 81 formation energies by 0.06, but 20 others, in which more than five atoms move over 0.5 Å, by 0.18 (15%). At the same structures, 16 r²SCAN levels differed in VASP by 0.04 eV, and 40 formation energies by 0.07 (root mean squares; 3 and 5% of the gap). From each method's conduction edge, 29 levels lay on average 0.57 eV higher in r²SCAN than in the RPA with G₀W₀'s edge, and 0.40 higher in HSE06 (19 and 14% of G₀W₀'s gap). DD-PBE0's and HISS's differed from the RPA's by 2 and 5% of it (root mean squares), though their gaps are 17% wider.", "lab_check": "We found no measured thermodynamic level or formation energy of this defect in an amorphous film, so those and their trends with composition are unchecked. HSE06's gap of amorphous InGaZnO₄ is 21% under measured ones, and DD-PBE0's and HISS's are 8 to 9% over.", "cell": {"atoms": "In18 Ga18 Zn36 O90", "side_Å": 12.91, "film's_density_g/cm³": 5.67}, "site": "cell 7, site 108 (GaZn2), an O that was chosen at random, apart from its cell's others, but its defect then led to a lower form of the cell, in which it needn't be a typical one", "that_O_in_the_perfect_film": {"its_metals_(and_how_many_O_each_has)": "Ga at 1.82 Å (4 O), Zn at 1.96 Å (4 O), Zn at 1.97 Å (4 O)", "Bader_charge_e": -1.3, "electron's_potential_energy_over_the_mean_at_O_eV": 0.3, "atoms_within_3.5_Å_xyz": "O 0.00 0.00 0.00; Ga -0.01 -1.13 -1.42; Zn -1.08 0.65 1.49; Zn 0.16 1.91 -0.47; O -0.43 2.56 1.35; O -1.47 2.18 -1.45; O -0.70 -0.22 -2.91; O -1.10 -2.57 -1.18; O 1.61 -1.83 -2.11; Ga -2.18 0.75 -2.31; O -0.96 -0.44 3.11; O 1.79 2.76 -0.85; Zn -2.35 -2.43 0.45; O 1.67 -1.61 2.51; O 3.38 -0.48 -0.02; Zn 2.65 -2.05 0.89; O -3.24 -0.33 -1.23"}, "cell's_gap_eV": {"r²SCAN": 1.54, "HSE06": 2.66, "DD-PBE0": 3.65, "HISS": 3.57, "HSE06, relaxed": 2.69}, "calculated_static_permittivity_in_the_correction": 11.5, "charges": [{"charge": "+2", "starting_structures": "31, of which 1 went to another place or bonding", "hydrogen_is": "one H on metal and a hydroxyl", "hydrogen": [{"nearest_O_Å": 2.801, "its_metals": "Ga at 1.65 Å (3 O), Zn at 1.96 Å (3 O)", "other_H_Å": 2.468, "Bader_charge_e": -0.45}, {"nearest_O_Å": 0.967, "next_O_Å": 2.35, "between_those_O_Å": 3.23, "nearest_O's_metals": "In at 2.18 Å (6 O), In at 2.19 Å (6 O)", "other_H_Å": 2.468, "Bader_charge_e": 0.57}], "from_the_chosen_site_Å": 1.41, "film's_change": {"furthest_move": "Zn by 1.11 Å", "move_over_0.5_Å": "2 Zn", "bonds_broken": "1 Zn–O", "bonds_made": "2 Zn–O"}, "atoms_within_3.5_Å_xyz": "H -1.16 0.23 -0.35; H 1.16 -0.23 0.35; O 1.95 -0.09 -0.20; Ga -1.35 -0.91 -1.52; O 0.11 -1.24 2.19; Zn -1.27 2.19 -0.41; O 0.27 -1.65 -2.10; In 2.13 1.90 -1.12; O 0.35 2.97 -0.92; Zn 0.85 0.23 3.15; Zn 1.04 -2.76 1.49; Zn -2.54 1.17 1.96", "H's_wavenumbers_cm⁻¹": [3726, 1502, 818, 782, 618, 608], "formation_energy_eV": {"r²SCAN": 2.4, "HSE06": 2.7, "DD-PBE0": 3.54, "HISS": 3.56, "HSE06, relaxed": 2.75}, "of_which_the_images'_correction_in_r²SCAN_eV": 0.52, "to_add_for_a_free_energy_eV": {"for its O, against 0.2 bar of O₂": {"100 °C": -0.39}, "for its H, against 0.05 bar of H₂": {"100 °C": 0.73}, "note": "Those two gases can't be in equilibrium together. In H₂, water sets a far lower potential for O, which wasn't calculated."}}, {"charge": "+1", "starting_structures": "2, of which 1 gave electrons to the conduction band", "hydrogen_is": "two H on metals", "hydrogen": [{"nearest_O_Å": 2.506, "its_metals": "Zn at 1.70 Å (3 O), Zn at 1.86 Å (4 O)", "other_H_Å": 2.271, "Bader_charge_e": -0.22}, {"nearest_O_Å": 2.794, "its_metals": "Ga at 1.63 Å (3 O), Zn at 1.90 Å (3 O)", "other_H_Å": 2.271, "Bader_charge_e": -0.42}], "from_the_chosen_site_Å": 0.54, "film's_change": {"furthest_move": "Zn by 0.39 Å", "bonds_made": "1 Zn–O"}, "formation_energy_eV": {"r²SCAN": 5.16, "HSE06": 5.72, "DD-PBE0": 6.23, "HISS": 6.54}, "of_which_the_images'_correction_in_r²SCAN_eV": 0.13}, {"charge": "0", "starting_structures": "39", "hydrogen_is": "two H on metals", "hydrogen": [{"nearest_O_Å": 2.576, "its_metals": "Zn at 1.60 Å (3 O), Zn at 1.85 Å (4 O)", "other_H_Å": 2.373, "Bader_charge_e": -0.45}, {"nearest_O_Å": 2.77, "its_metals": "Ga at 1.61 Å (3 O), Zn at 1.87 Å (3 O)", "other_H_Å": 2.373, "Bader_charge_e": -0.43}], "from_the_chosen_site_Å": 0.37, "film's_change": {"furthest_move": "Zn by 0.34 Å"}, "atoms_within_3.5_Å_xyz": "H -0.98 -0.35 0.58; H 0.98 0.35 -0.58; Ga 0.42 -0.86 -1.49; Zn -1.00 0.83 1.67; Zn 0.46 2.12 -0.31; O -0.65 -2.29 -1.09; Zn -1.96 -1.92 0.55; O -1.11 2.34 -1.35; O -0.48 -0.04 -2.90; O -0.19 2.62 1.48; Ga -1.91 0.96 -2.24; O 1.80 -1.25 2.43; O -3.06 -0.04 -1.18; O 1.96 -1.68 -2.19; O -0.76 -0.18 3.36; Ga 0.17 -1.77 2.97", "H's_wavenumbers_cm⁻¹": [1682, 1625, 972, 815, 634, 561], "formation_energy_eV": {"r²SCAN": 3.76, "HSE06": 3.7, "DD-PBE0": 3.72, "HISS": 3.96, "HSE06, relaxed": 3.69}, "to_add_for_a_free_energy_eV": {"for its O, against 0.2 bar of O₂": {"100 °C": -0.39}, "for its H, against 0.05 bar of H₂": {"100 °C": 0.62, "250 °C": 0.86}, "note": "Those two gases can't be in equilibrium together. In H₂, water sets a far lower potential for O, which wasn't calculated."}}], "level_(+2/0)_from_the_conduction_edge_eV": {"r²SCAN": 0.68, "HSE06": 0.5, "DD-PBE0": 0.09, "HISS": 0.2, "HSE06, relaxed": 0.47}, "stable_charge_at_the_conduction_edge,_before_any_hop": {"r²SCAN": "+2", "HSE06": "+2", "DD-PBE0": "+2", "HISS": "+2", "HSE06, relaxed": "+2"}, "those_methods_agree_on_it": true, "formation_energy_of_this_site's_vacancy_with_no_H,_before_any_settling_elsewhere,_by_charge_eV": {"+2": {"r²SCAN": 3.8, "HSE06": 3.99, "DD-PBE0": 4.84, "HISS": 4.87, "HSE06, relaxed": 4.05}, "0": {"r²SCAN": 3.91, "HSE06": 3.73, "DD-PBE0": 3.79, "HISS": 4.1, "HSE06, relaxed": 3.72}}, "energy_of_filling_it_from_H₂,_for_each_H,_with_electrons_at_the_conduction_edge_eV": {"from charge 0 to 0": {"r²SCAN": -0.08, "HSE06": -0.02, "DD-PBE0": -0.04, "HISS": -0.07, "HSE06, relaxed": -0.02}, "from charge +2 to 0": {"r²SCAN": -0.02, "HSE06": -0.15, "DD-PBE0": -0.56, "HISS": -0.45, "HSE06, relaxed": -0.18}}, "notes": ["Adding this defect and undoing it lowered the cell by 0.49 eV in r²SCAN, so the search began again from the lower cell, in which the chosen O may have moved, and all values are counted from that.", "At charge +1, relaxing in HSE06 led to another structure, with a move of 1.6 Å, so that has no value."], "note_on_the_runs": "A run of rough relaxations has up to four, with the time of all and the steps of the longest.", "run_times": ["rough r²SCAN relaxations of a search, in our DFT code, 50 runs (162 to 163 atoms): 50 to 658 s each on 8 vCPUs (AMD EPYC).", "relaxations with a learned potential, and not DFT, 4 runs (163 atoms): 4 to 8 s each on one shared H100.", "r²SCAN relaxation and single point, in our DFT code, 5 runs (162 to 163 atoms): 208 to 416 s each on 8 vCPUs (AMD EPYC).", "single points in HSE06, DD-PBE0, HISS, with the search for lower states, in our DFT code, 4 runs (162 to 163 atoms): 43 to 121 s each on one H200.", "HSE06 relaxation and single point, in our DFT code, 4 runs (162 to 163 atoms): 21 to 72 s each on one H200.", "r²SCAN force constants by finite differences, in our DFT code, 3 runs (162 to 163 atoms): 236 to 547 s each on 8 vCPUs (AMD EPYC).", "the molecule O₂ in each method, in our DFT code (2 atoms): 54 s on one H200.", "the molecule H₂ in each method, in our DFT code (2 atoms): 43 s on one H200.", "single points in r²SCAN, HSE06, DD-PBE0, HISS, with the search for lower states, in our DFT code (162 atoms): 139 s on one H200.", "single points in HSE06, with the search for lower states, in our DFT code (162 atoms): 40 s on one H200.", "r²SCAN relaxation and single point, in our DFT code (162 atoms): 19 s on one H200."]}